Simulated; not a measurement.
{"formula": "Zr6PtSb2", "space_group": "P-62m", "property": "Mössbauer parameters", "of": {"nucleus": "121Sb"}, "method": {"name": "r²SCAN", "program": "dft", "known_error": "In our tests its isomer shifts missed 16 measured ones by 0.5 mm/s on average, and its quadrupole couplings missed 83 measured ones of various elements, three of them Sb's, by 10% in the median."}, "notes": ["The parameters are for atoms at rest. The coupling is eQVzz, for a tabulated quadrupole moment Q of −543 mb (Stone, IAEA, INDC(NDS)-0833, 2021).", "The isomer shift is against InSb, from the density at the nucleus by a straight line that is fitted to measured shifts. In our tests that line put InSb itself at +0.47 mm/s, and not at zero. How well it ranks similar crystals hasn't been tested.", "Spin–orbit coupling is left out, which can move the gradients at and beside Pt and Sb. In our tests it moved some heavy elements' by next to nothing, and Bi's in Bi₂Se₃ by over half."], "structure": {"cell": {"a": 7.847, "c": 3.715}, "sites": [["Zr", "3f", 0.4058, 0, 0], ["Zr", "3g", 0.7498, 0, 0.5], ["Pt", "1a", 0, 0, 0], ["Sb", "2d", "1/3", "2/3", 0.5]], "relaxed_in": "r²SCAN", "starting_structure": "a calculated one from the Materials Project"}, "values": {"sites": {"Sb": {"isomer_shift_mm_per_s": 2.15, "quadrupole_coupling_mm_per_s": -0.81, "Vzz_1e21_V_per_m2": 1.85, "asymmetry": 0, "Vzz_axis": "along c"}}}, "ground_state": {"method": "r²SCAN", "program": "dft", "energy_above_hull_meV_per_atom": 0, "magnetic_order": "none"}, "notes_on_the_results": {"notes": ["By Löwdin's projections, Sb's valence shell holds 1.48 s and 3.76 p electrons, of which the p orbital along the axis of Vzz holds 1.23 electrons, and the two across it 1.26 each on average. These counts move charge from anions to cations, so they compare only between sites with like neighbours, and to about 0.03 electron. So small an imbalance says little about the gradient. In a few test crystals an s electron was worth about −19 mm/s of shift, and a p electron +1."]}, "run_times": {"this_property": ["r²SCAN single point with electric field gradients (9 atoms, 2,662 k-points): 18 s on 16 vCPUs (AMD EPYC).", "r²SCAN single point with electric field gradients (9 atoms, 1,088 k-points): 22 s on 4 vCPUs (AMD EPYC).", "r²SCAN single point (9 atoms, 637 k-points): 20 s on 4 vCPUs (AMD EPYC).", "Together these used 7.6 vCPU-minutes."]}}